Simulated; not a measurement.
{"formula": "CaMgSe2", "space_group": "R-3m", "property": "point defect", "of": {"defect": "Li on Ca's site"}, "method": {"name": "HSE06 supercell at one k-point, with the atoms held where r²SCAN left them after a search in PBEsol, and corrected for its size", "program": "VASP 6.6.1, with our DFT code for the band gap and the permittivities, and pydefect 0.10.1 for the correction", "known_error": "Only two deep acceptors' levels were checked, which were 0.06 and 0.13 eV deeper than measured; it binds localised holes less deeply than our study in r²SCAN, by up to 2 eV in the widest gaps."}, "notes": ["Charges from +1 to −1 were calculated, in a supercell of 48 atoms whose images lie 10.7 Å apart. There, at one mean-value k-point, away from Γ, VASP relaxed nine defect structures with PBEsol, and then, with r²SCAN, the best at each charge that the defect held. A relaxation stops, often at its first step in the second functional, once it is predicted to gain under 4 meV more in the first or 8 meV in the second, and that gain is counted. One that runs out of steps may have up to 50 meV left. The size correction (after Kumagai and Oba) uses a static permittivity of 13.6 to 13.7 by axis.", "This Li has no valence electron left to give once the defect's charge is −1, so at +1 the further holes are on the host's atoms. Only the nearest neighbours are listed, so longer bonds may be left out.", "The remaining notes are on the crystal's structure and ground state.", "The gap in r²SCAN is typically 20 to 30% too narrow, by our tests."], "caution": "Some of these results are doubtful; see the notes after them.", "values": {"host_band_gap_eV": 3.37, "stable_charges": [1, -1], "further_charges_may_be_stable": true, "transition_levels": [{"charges": "+1/-1", "above_valence_band_eV": 0.15, "below_conduction_band_eV": 3.21}]}, "structure": {"cell": {"a": 4.034, "c": 19.771}, "sites": [["Ca", "3a", 0, 0, 0], ["Mg", "3b", 0, 0, 0.5], ["Se", "6c", 0, 0, 0.2433]], "relaxed_in": "r²SCAN", "starting_structure": "a calculated one from the Alexandria database"}, "ground_state": {"method": "r²SCAN", "program": "our DFT code", "energy_above_hull_meV_per_atom": 27, "magnetic_order": "none"}, "notes_on_the_results": {"notes": ["VASP then ran HSE06 on three of the defect's structures and on the perfect cell, with the atoms held. Those are the states that were stable in r²SCAN or might become so, and the hybrid hasn't tested any other charge. The valence-band top is the perfect cell's highest level, moved by r²SCAN's step from its k-point to the true top, and the gap of 3.4 eV is HSE06's by our DFT code.", "As the Fermi level rises through the gap, the defect's charge goes from +1 to −1. (+1/−1) lies 0.15 eV above the valence-band top and 3.21 eV below the conduction-band bottom. It takes more than one electron at once (negative U), and there the charge 0 lies 0.12 eV higher by a hydrogen-like estimate.", "Counting from the valence-band top, the study from r²SCAN's energies, in the same gap, has (0/−1) at 0.19 eV. That study's energy at a charge of 0 isn't plain r²SCAN's, whose self-interaction tends to spread a carrier. The trapped hole's energy is taken from its orbital, as calculated in the same structure without that carrier.", "At a charge of −1, it has 6 Se at 2.90 to 2.93 Å, where Ca had 6 Se at 2.93 Å. At a charge of +1, it has 5 Se at 2.59 to 2.93 Å, where Ca had 6 Se at 2.93 Å (of which 1 Se is now 3.18 Å away), and lies 0.5 Å off the site, and 2 Se atoms have moved 0.8 Å towards the defect's site, and two Se have formed a bond of 2.46 Å.", "No starting structure put a second hole into the first one's distortion, so a state with two may lie lower than any here, which would deepen its level or add one.", "A charge of 0 came out stable in r²SCAN, and here its energy is only an estimate, so the level that skips it may be false.", "HSE06 often makes so wide a gap too narrow, by a few tenths of an eV or, in the widest, by over 2 eV, so levels may lie further from one edge or both than is given, and one just inside the true gap may be missed."]}, "run_times": {"this_property": ["Our DFT code, r²SCAN single point (4 atoms, 108 k-points): 3 s on 4 vCPUs (Intel Xeon).", "Our DFT code, HSE06 single point (4 atoms, 108 k-points): 6 s on 16 vCPUs (Intel Xeon).", "Our DFT code, r²SCAN single point with band energies (4 atoms, 196 k-points, bands at 4 k-points): 4 s on 4 vCPUs (Intel Xeon).", "Our DFT code, r²SCAN DFPT Γ-point phonons, permittivity and Born charges with their ground state (4 atoms, 108 k-points, further k-points of its own for the field's response): 26 s on 4 vCPUs (AMD EPYC).", "pydefect, finite-size charge corrections, 13 runs: 2 to 4 s each on 4 vCPUs (AMD EPYC), summing to 33 s.", "Its runs, timed or not, include those on the perfect crystal, and the semilocal search for the defect's structures."]}}